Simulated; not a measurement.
{"formula": "La6Ag2ON", "space_group": "P2_1/c", "property": "plasma frequency and Fermi velocity", "method": {"name": "r²SCAN+rVV10", "program": "The DFT code and BoltzTraP2 26.3.1", "known_error": "In our tests on 28 metals, its plasma frequencies missed the measured ones by 13% in the median and were mostly too high, most of all in the magnets Fe and FeSn, at 1.7 and 2.6 times the measured."}, "notes": ["BoltzTraP2 interpolated the bands from 826 irreducible k-points. The sums over the Fermi surface are at 300 K, without spin–orbit coupling. The plasma frequency is Drude's, unscreened. All electrons are taken to have one mean free path λ, which isn't calculated. Correlations that make electrons heavier are left out."], "structure": {"cell": {"a": 6.977, "b": 7.268, "c": 12.25, "beta": 124.63}, "sites": [["La", "4e", 0.1717, 0.2179, 0.4562], ["La", "4e", 0.246, 0.7217, 0.4573], ["La", "4e", 0.3457, 0.0189, 0.2529], ["Ag", "4e", 0.2237, 0.0428, 0.7497], ["O", "2a", 0, 0, 0], ["N", "2d", 0.5, 0, 0.5]], "relaxed_in": "r²SCAN+rVV10", "starting_structure": "a calculated one from the Alexandria database"}, "values": {"plasma_frequency_eV": 1.95, "rms_fermi_velocity_1e5_m_per_s": 2.34, "resistivity_times_mean_free_path_1e-16_ohm_m2": 33.2, "lowest_plasma_frequency_eV": 1.89, "highest_plasma_frequency_eV": 1.99, "resistivity_times_mean_free_path_along_best_axis_1e-16_ohm_m2": 31.7, "resistivity_times_mean_free_path_along_worst_axis_1e-16_ohm_m2": 34.0}, "ground_state": {"method": "r²SCAN+rVV10", "program": "dft", "energy_above_hull_meV_per_atom": 13, "magnetic_order": "none"}, "notes_on_the_results": {"notes": ["The plasma frequency is 1.99 eV at 10° from a, 1.97 along b and 1.89 at 10° from the normal to the ab plane, with a root mean square of 1.95. On their own k-mesh, these sums have 0.68 states per eV and atom at the Fermi level.", "The resistivity times λ is 31.7 × 10⁻¹⁶ Ω m² at 9° from the normal to the ab plane and 34.0 across that direction, with a harmonic mean of 33.2."]}, "run_times": {"this_property": ["r²SCAN+rVV10 single point with band energies, 7 runs (20 atoms, 96 k-points): from 17 s (bands at 48 k-points) to 78 s (bands at 826 k-points) on 16 vCPUs (AMD EPYC), summing to 5.6 min.", "BoltzTraP2, band interpolation and Boltzmann transport, 4 runs (20 atoms): from 2 s (12 bands, 48 irreducible k-points) to 4 s (14 bands, 826 irreducible k-points) on 4 vCPUs (AMD EPYC), summing to 11 s.", "Together these used 91 vCPU-minutes."]}}